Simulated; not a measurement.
{"property": "hyperfine couplings of a paramagnetic defect, as ESR and ENDOR would see them", "host": "silicon", "formula": "Si", "defect": "Zn on a site of Si next to an interstitial Na", "symbol": "Zn_Si–Na_i", "charge": 0, "spin_S": "1/2", "method": "Every coupling is calculated by DFT, and not measured, in the plane-wave PAW program VASP 6.6.1 (a patched build), with the tensors as in Szász, Hornos, Marsman and Gali (Phys. Rev. B 88, 075202). Each is under its method's name: the screened hybrid HSE06; DD-PBE0, an unscreened hybrid with a share of 1/ε∞ = 0.089 of exact exchange (with ε∞ from HSE06 in our DFT code); the meta-GGA r²SCAN; or the GGA PBEsol. With less exact exchange a trapped carrier tends to spread further. The cell has 216 sites, on r²SCAN's lattice from our DFT code, with the Γ point alone, a cutoff of 400 eV and the PAW files Na_pv, Si_GW and Zn_GW. The starting structure and the spin came from an earlier search over sites, shapes and spins, in r²SCAN and HSE06 in our DFT code. HSE06 relaxed it at that spin, aiming at forces under 0.05 eV/Å. Each method was then made self-consistent at that one structure and spin, from HSE06's orbitals. To show the one k-point's error, which is probably smaller in the hybrids, PBEsol was also run on a 2×2×2 Monkhorst–Pack mesh. It leaves out the frozen core's polarisation at Na, Si and Zn. The calculation is scalar-relativistic, with no spin–orbit coupling, and so has no g shift and no orbital term. It has no vibrations either. Nuclear spins, moments and abundances are from EasySpin's table, after Stone (IAEA INDC(NDS)-0658 and 0650). For Zn the quadrupole moment is from Stone's later table (INDC(NDS)-0833).", "lab_check": "For nuclei other than transition-metal guests' own, the method passed its check against 73 measured couplings of 45 centres: HSE06's median error in a coupling's size was 7%, with 65 within 30%. DD-PBE0's was 7%, r²SCAN's 10% and PBEsol's 19%. HSE06's median error in 16 measured quadrupole couplings' sizes was 8%, and 58 of 71 centres had the point group of their source's model. Signs weren't checked, and many of the measured values were read from abstracts or from others' tables. Another 8 measured centres have no finished calculation.", "known_error": "In tests in HSE06 on a few centres, the largest coupling of the atom with the most spin changed by up to 7% in a cell twice as large (5 centres, in SiC, AlN, Si₃N₄ and HfO₂), by up to 3% with a higher cutoff and finer grids (9 centres), and by under 1% when relaxed further (10). In the first two of those tests, weaker couplings changed by up to 11% and 6%. All of those were at the Γ point. For five more centres in smaller cells of InGaZnO₄, In₂O₃ and ZnO, three of them at a mean-value point, the higher cutoff and finer grids changed none by over 4%. In narrower gaps the spin reaches further, and the errors are larger: for Se⁺ in Si, in PBEsol, 512 sites on a mesh changed the nearest Si's coupling by about 20%, and a weaker one by over a factor of two. Each PAW file was tested on a few small radicals or free ions, against all-electron X2C in PySCF in the same functional, with the coupling's operator by our own code. Each isotope below has VASP's error in a for the worst test with s-like spin, and for the worst with pure p or d spin, whose a comes from polarisation alone, where there was such a test. Those errors are percentages of the all-electron HSE06 value, and a positive one lies on the side away from zero. With p or d spin, much of r²SCAN's and PBEsol's difference from HSE06 in a is this error in the core's treatment, so b and the atoms' spins compare the functionals more fairly. The field gradients weren't tested in that way. Quadrupole couplings of B, Zn, Ga, Ge and In may be somewhat off. Searching 61 defects again, with three times the random moves, found a lower state at 7 of their 183 stable charges (4%).", "definitions": "Couplings are for H = S·A·I, with the state's whole spin S, and include the sign of the isotope's magnetic moment. The isotropic part a is the contact term. The axial part b is half of the dipolar principal value of largest size, so an axial tensor has a + 2b along its axis and a − b across it. At g = 2, 28.0 MHz splits a line by 1 mT. Vzz is the electric field gradient's principal value of largest size, and η is |Vxx − Vyy|/|Vzz|. In the methods other than HSE06, b and Vzz are from the principal values whose axes lie nearest to HSE06's. An atom's spin is the net spin, in electrons, of all the space that is nearer to it than to any other atom, so a vacancy's is shared among its neighbours. The parts by angular momentum are those within its PAW sphere, which misses much of a diffuse orbital and can take in some of a neighbour's. Places are in Å from the defect's middle. They and the axes are in the Cartesian frame of the primitive cell below. A small v is a vacancy.", "notes": ["In HSE06 12% of the net spin lies on the half of the cell's atoms that are furthest from the defect and from its main spins, so its couplings probably depend on the cell's size.", "In PBEsol on the mesh a level is partly filled, or a filled one lies above an empty one, so there the state isn't a gapped ground state at this spin."], "structure_in_HSE06": {"in_words": "One Zn lies on a 4-fold site of Si, with 4 Si at 2.29 to 2.71 Å and 1 Na at 2.50 Å. One Na lies between the sites, with 1 Zn at 2.50 Å and 9 Si at 2.54 to 2.83 Å. Those two atoms are 2.50 Å apart.", "atoms_as_element_x_y_z_spin": ["Zn 0.66 0.75 0.75 0.10", "Na -0.66 -0.75 -0.75 0.02", "Si 2.14 1.99 1.99 0.02", "Si -0.73 -0.85 1.97 0.03", "Si -0.72 1.97 -0.87 0.03", "Si 0.71 -2.26 -2.26 0.03", "Si -2.17 -2.25 0.66 0.00", "Si -2.17 0.65 -2.26 0.00", "Si 2.10 -0.86 -0.88 0.31", "Si -3.47 -0.81 -0.81 0.00", "Si -0.73 -3.57 -0.80 0.00", "Si -0.73 -0.80 -3.58 0.00"]}, "spin_on_all_atoms_by_element": {"HSE06": {"Na": 0.02, "Si": 0.89, "Zn": 0.1}, "DD-PBE0": {"Na": 0.02, "Si": 0.9, "Zn": 0.08}, "r²SCAN": {"Na": 0.01, "Si": 0.91, "Zn": 0.08}, "PBEsol": {"Na": 0.01, "Si": 0.92, "Zn": 0.07}, "PBEsol on the mesh": {"Na": 0.01, "Si": 0.91, "Zn": 0.07}}, "isotopes": {"⁶⁷Zn": {"I": "5/2", "γ/2π_MHz/T": 2.669, "Q_barn": 0.122, "natural_abundance_percent": 4.1, "tests_on_radicals": {"with s-like spin": {"all_electron_a_in_HSE06_MHz": 577, "VASP's_error_percent": {"HSE06": -2, "r²SCAN": -1, "PBEsol": 0}}, "VASP's_error_in_b_in_HSE06_percent": 3}}, "²³Na": {"I": "3/2", "γ/2π_MHz/T": 11.269, "Q_barn": 0.104, "natural_abundance_percent": 100.0, "tests_on_radicals": {"with s-like spin": {"all_electron_a_in_HSE06_MHz": 877, "VASP's_error_percent": {"HSE06": -3, "r²SCAN": -13, "PBEsol": -3}}}}, "²⁹Si": {"I": "1/2", "γ/2π_MHz/T": -8.465, "natural_abundance_percent": 4.6832, "tests_on_radicals": {"with s-like spin": {"all_electron_a_in_HSE06_MHz": -416, "VASP's_error_percent": {"HSE06": 1, "r²SCAN": -5, "PBEsol": 2}}, "with pure p spin": {"all_electron_a_in_HSE06_MHz": -145, "VASP's_error_percent": {"HSE06": 3, "r²SCAN": -15, "PBEsol": 8}}, "VASP's_error_in_b_in_HSE06_percent": -1}}}, "about_the_shells": "No symmetry was imposed on the runs. The approximate point group has those of the crystal's operations that keep the nearby atoms within 0.07 Å (0.2 Å in a flexible network, if its bonds match), and the main spins and their couplings within 15%, in HSE06 or on a mesh if one was run. Spins and tensors are averaged over it, since the supercell and its k-point often have less symmetry than the defect. Where they split like nuclei by more than that, the group found is too low. A shell is the nuclei of one element that lie about as far from the defect's middle and whose principal values match within about 5% of the largest, by symmetry or by chance. Its values are their mean, and its place, neighbours and axis are those of one of them. Only the defect's own atoms, those with the most spin and the most strongly coupled are given, and none that lies nearly as close to the defect's image in the next cell. The values are for one frozen structure, whose spin can be gathered on fewer atoms than ESR finds. A real centre that hops or tunnels between like distortions shows their average, and one on another of the host's sites may differ.", "approximate_point_group": "Cs", "shells": [{"nucleus": "⁶⁷Zn", "count": 1, "role": "the defect's own", "place_Å": "0.66 0.75 0.75", "from_the_nearest_atom_with_the_most_spin_Å": 2.71, "neighbours": "4 Si at 2.29 to 2.71 Å and 1 Na at 2.50 Å", "spin_on_each_atom": {"HSE06": 0.097, "DD-PBE0": 0.082, "r²SCAN": 0.08, "PBEsol": 0.067, "PBEsol on the mesh": 0.075}, "spin_in_its_sphere_in_HSE06": {"s": -0.001, "p": 0.036, "d": 0.009}, "isotropic_a_MHz": {"PBEsol": 4.16, "PBEsol on the mesh": 1.92}, "axial_b_MHz": {"HSE06": 6.88, "DD-PBE0": 5.95, "r²SCAN": 5.93, "PBEsol": 4.82, "PBEsol on the mesh": 3.5}, "principal_values_in_HSE06_MHz": [-14.6, -14.4, 6.14], "axis_of_b_in_HSE06": "-0.56 0.58 0.58", "quadrupole_coupling_eQVzz/h_MHz": {"HSE06": 32.9, "DD-PBE0": 30.0, "r²SCAN": 30.2, "PBEsol": 26.8, "PBEsol on the mesh": 23.6}, "η_in_HSE06": 0.6}, {"nucleus": "²³Na", "count": 1, "role": "the defect's own", "place_Å": "-0.66 -0.75 -0.75", "from_the_nearest_atom_with_the_most_spin_Å": 2.77, "neighbours": "1 Zn at 2.50 Å and 9 Si at 2.54 to 2.83 Å", "spin_on_each_atom": {"HSE06": 0.018, "DD-PBE0": 0.016, "r²SCAN": 0.015, "PBEsol": 0.014, "PBEsol on the mesh": 0.014}, "spin_in_its_sphere_in_HSE06": {"p": 0.001}, "isotropic_a_MHz": {"HSE06": -3.63, "DD-PBE0": -1.74, "r²SCAN": -1.73, "PBEsol": -0.12, "PBEsol on the mesh": 0.1}, "axial_b_MHz": {"HSE06": 2.01, "DD-PBE0": 1.65, "r²SCAN": 1.7, "PBEsol": 1.29, "PBEsol on the mesh": 0.97}, "principal_values_in_HSE06_MHz": [-5.75, -5.53, 0.39], "axis_of_b_in_HSE06": "1.00 -0.06 -0.06", "quadrupole_coupling_eQVzz/h_MHz": {"HSE06": -1.45, "DD-PBE0": -1.39, "r²SCAN": -1.34, "PBEsol": -1.37, "PBEsol on the mesh": -1.35}, "η_in_HSE06": 0.69}, {"nucleus": "²⁹Si", "count": 1, "role": "the one with the most spin in HSE06", "place_Å": "2.10 -0.86 -0.88", "neighbours": "3 Si at 2.33 to 2.41 Å, 1 Zn at 2.71 Å and 1 Na at 2.77 Å", "spin_on_each_atom": {"HSE06": 0.314, "DD-PBE0": 0.252, "r²SCAN": 0.255, "PBEsol": 0.191, "PBEsol on the mesh": 0.166}, "spin_in_its_sphere_in_HSE06": {"s": 0.014, "p": 0.123, "d": 0.001}, "isotropic_a_MHz": {"HSE06": -106, "DD-PBE0": -82.3, "r²SCAN": -101, "PBEsol": -69.1, "PBEsol on the mesh": -57.0}, "axial_b_MHz": {"HSE06": -40.1, "DD-PBE0": -32.3, "r²SCAN": -32.6, "PBEsol": -24.2, "PBEsol on the mesh": -20.4}, "principal_values_in_HSE06_MHz": [-186, -66.3, -66.2], "axis_of_b_in_HSE06": "0.63 -0.55 -0.55"}, {"nucleus": "²⁹Si", "count": 2, "place_Å": "4.74 -0.80 -3.54", "from_the_nearest_atom_with_the_most_spin_Å": 3.75, "neighbours": "4 Si at 2.35 to 2.36 Å", "spin_on_each_atom": {"HSE06": 0.035, "DD-PBE0": 0.032, "r²SCAN": 0.033, "PBEsol": 0.029, "PBEsol on the mesh": 0.025}, "spin_in_its_sphere_in_HSE06": {"s": 0.002, "p": 0.015, "d": 0.001}, "isotropic_a_MHz": {"HSE06": -14.6, "DD-PBE0": -12.0, "r²SCAN": -16.5, "PBEsol": -11.1, "PBEsol on the mesh": -9.8}, "axial_b_MHz": {"HSE06": -5.18, "DD-PBE0": -4.77, "r²SCAN": -4.8, "PBEsol": -4.1, "PBEsol on the mesh": -3.35}, "principal_values_in_HSE06_MHz": [-24.9, -9.68, -9.15], "axis_of_b_in_HSE06": "0.61 -0.52 -0.60"}, {"nucleus": "²⁹Si", "count": 1, "place_Å": "2.06 -3.60 -3.60", "from_the_nearest_atom_with_the_most_spin_Å": 3.86, "neighbours": "4 Si at 2.33 to 2.35 Å", "spin_on_each_atom": {"HSE06": 0.027, "DD-PBE0": 0.025, "r²SCAN": 0.025, "PBEsol": 0.022, "PBEsol on the mesh": 0.019}, "spin_in_its_sphere_in_HSE06": {"s": 0.001, "p": 0.012, "d": 0.001}, "isotropic_a_MHz": {"HSE06": -6.49, "DD-PBE0": -5.08, "r²SCAN": -8.71, "PBEsol": -4.94, "PBEsol on the mesh": -4.48}, "axial_b_MHz": {"HSE06": -4.18, "DD-PBE0": -3.83, "r²SCAN": -3.8, "PBEsol": -3.28, "PBEsol on the mesh": -2.68}, "principal_values_in_HSE06_MHz": [-14.8, -2.5, -2.14], "axis_of_b_in_HSE06": "-0.50 0.61 0.61"}, {"nucleus": "²⁹Si", "count": 2, "caution": "Some of these results are doubtful; see the notes after them.", "place_Å": "-0.73 -0.85 1.97", "from_the_nearest_atom_with_the_most_spin_Å": 4.02, "neighbours": "3 Si at 2.33 to 2.40 Å, 1 Zn at 2.45 Å and 1 Na at 2.73 Å", "spin_on_each_atom": {"HSE06": 0.03, "DD-PBE0": 0.028, "r²SCAN": 0.027, "PBEsol": 0.025, "PBEsol on the mesh": 0.039}, "spin_in_its_sphere_in_HSE06": {"s": 0.001, "p": 0.012, "d": 0.001}, "isotropic_a_MHz": {"HSE06": -6.52, "DD-PBE0": -4.44, "r²SCAN": -7.8, "PBEsol": -4.06, "PBEsol on the mesh": -9.55}, "axial_b_MHz": {"HSE06": -4.08, "DD-PBE0": -3.74, "r²SCAN": -3.66, "PBEsol": -3.25, "PBEsol on the mesh": -4.35}, "principal_values_in_HSE06_MHz": [-14.7, -2.66, -2.22], "axis_of_b_in_HSE06": "0.70 0.18 -0.69", "notes_on_the_results": {"caution": ["Between the one k-point and the mesh, PBEsol differs by over a third in this shell's largest hyperfine coupling, so every method is rough there."]}}, {"nucleus": "²⁹Si", "count": 2, "place_Å": "-2.08 3.28 0.54", "from_the_nearest_atom_with_the_most_spin_Å": 6.05, "neighbours": "4 Si at 2.35 to 2.36 Å", "spin_on_each_atom": {"HSE06": 0.025, "DD-PBE0": 0.024, "r²SCAN": 0.024, "PBEsol": 0.022, "PBEsol on the mesh": 0.02}, "spin_in_its_sphere_in_HSE06": {"s": 0.001, "p": 0.011, "d": 0.001}, "isotropic_a_MHz": {"HSE06": -7.04, "DD-PBE0": -5.59, "r²SCAN": -8.89, "PBEsol": -5.5, "PBEsol on the mesh": -5.29}, "axial_b_MHz": {"HSE06": -3.67, "DD-PBE0": -3.58, "r²SCAN": -3.59, "PBEsol": -3.28, "PBEsol on the mesh": -2.44}, "principal_values_in_HSE06_MHz": [-14.4, -3.52, -3.22], "axis_of_b_in_HSE06": "0.62 -0.61 -0.50"}, {"nucleus": "²⁹Si", "count": 1, "place_Å": "0.68 3.29 3.29", "from_the_nearest_atom_with_the_most_spin_Å": 6.05, "neighbours": "4 Si at 2.35 to 2.36 Å", "spin_on_each_atom": {"HSE06": 0.023, "DD-PBE0": 0.023, "r²SCAN": 0.024, "PBEsol": 0.022, "PBEsol on the mesh": 0.019}, "spin_in_its_sphere_in_HSE06": {"s": 0.001, "p": 0.01, "d": 0.001}, "isotropic_a_MHz": {"HSE06": -6.49, "DD-PBE0": -5.13, "r²SCAN": -8.56, "PBEsol": -4.96, "PBEsol on the mesh": -5.29}, "axial_b_MHz": {"HSE06": -3.56, "DD-PBE0": -3.53, "r²SCAN": -3.59, "PBEsol": -3.26, "PBEsol on the mesh": -2.43}, "principal_values_in_HSE06_MHz": [-13.6, -3.07, -2.79], "axis_of_b_in_HSE06": "-0.50 0.61 0.61"}], "agreement_between_methods": {"about": "Each is against HSE06. The overlap is 1 − Σ|s − s′|/Σ(|s| + |s′|) over all atoms, and is 1 where their spins are the same. The counts and the mean are over the shells above that have a principal value of 5 MHz or more in HSE06, and the mean is of the changes' sizes, in the principal value whose axis lies nearest to that of HSE06's largest.", "DD-PBE0": {"overlap_of_the_atoms'_spins": 0.9, "shells_with_the_same_sign_of_a": "8 of 8", "same_strongest_shell": true, "mean_change_in_the_largest_principal_value_percent": 22}, "r²SCAN": {"overlap_of_the_atoms'_spins": 0.89, "shells_with_the_same_sign_of_a": "8 of 8", "same_strongest_shell": true, "mean_change_in_the_largest_principal_value_percent": 17}, "PBEsol": {"overlap_of_the_atoms'_spins": 0.8, "shells_with_the_same_sign_of_a": "7 of 8", "same_strongest_shell": true, "mean_change_in_the_largest_principal_value_percent": 39}}, "host_crystal": {"space_group": "Fd-3m", "primitive_cell_Å": ["0.0000 2.7221 -2.7221", "-2.7221 -2.7221 0.0000", "0.0000 2.7221 2.7221"], "supercell_matrix": [[-3, -6, -3], [-3, 0, 3], [-3, 0, -3]], "nearest_image_Å": 16.3}, "run_times": ["a rough start in PBEsol or PBEsol+U, an HSE06 relaxation, and the couplings in HSE06 and then in the three other methods, and in PBEsol on a mesh, in VASP (217 atoms): 6,501 s on 32 vCPUs (Intel Xeon)."]}